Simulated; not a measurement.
{"formula": "KY3F10", "space_group": "Fm-3m", "property": "effective masses", "method": {"name": "r²SCAN without spin–orbit coupling or phonons, as the bare bands' conductivity masses, averaged over each edge's carriers at 300 K", "program": "The DFT code and BoltzTraP2 26.3.1", "known_error": "We have no test on bands as narrow as its holes', whose masses depend strongly on the functional, and whose real carriers often hop as small polarons, while in our tests the electrons' masses of 12 semiconductors were 8% off HSE06's."}, "notes": ["The distance to the next band is the least at one k-point, among the states within 0.1 eV of the edge.", "The remaining notes are on the crystal's structure and ground state.", "The gap of a halide in r²SCAN is typically 25 to 35% too narrow, by our tests."], "structure": {"cell": {"a": 11.54}, "sites": [["K", "8c", 0.25, 0.25, 0.25], ["Y", "24e", 0.2599, 0, 0], ["F", "32f", 0.3879, 0.3879, 0.3879], ["F", "48h", 0, 0.1659, 0.1659]], "relaxed_in": "r²SCAN", "starting_structure": "a measured one from the Crystallography Open Database"}, "values": {"electron_mass_mₑ": 1.2, "electron_density_of_states_mass_mₑ": 1.1, "effective_density_of_conduction_states_at_300_K_per_cm3": 3e+19, "conduction_bottom_at": "Γ", "distance_to_the_next_conduction_band_eV": 0.93, "hole_mass_mₑ": 19, "hole_density_of_states_mass_mₑ": 23, "effective_density_of_valence_states_at_300_K_per_cm3": 2.7e+21, "valence_top_at": "Γ", "distance_to_the_next_valence_band_eV": 0.0}, "ground_state": {"method": "r²SCAN", "program": "dft", "energy_above_hull_meV_per_atom": 0, "magnetic_order": "none"}, "notes_on_the_results": {"notes": ["Three bands meet at the valence top."]}, "run_times": {"this_property": ["r²SCAN single point with band energies, 2 runs (28 atoms, 3×3×3 k-mesh): 11 s (bands at 10 k-points) and 15 s (bands at 14 k-points) on 4 vCPUs (AMD EPYC).", "r²SCAN single point with band energies, 3 runs (28 atoms, 3×3×3 k-mesh): from 11 s (bands at 54 k-points) to 28 s (bands at 320 k-points) on 16 vCPUs (AMD EPYC), summing to 64 s.", "BoltzTraP2, band interpolation and Boltzmann transport (28 atoms, 12 bands, 54 irreducible k-points): 5 s on 4 vCPUs (Intel Xeon).", "Together these used 19 vCPU-minutes."]}}